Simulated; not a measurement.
{"formula": "Cu3Mo2O10", "space_group": "P2_1/c", "property": "band gap and magnetic moments under pressure", "method": {"name": "r²SCAN, from cells of slightly less and more volume with the shape and atoms relaxed, at 0 K", "program": "dft", "known_error": "In our tests of r²SCAN on nine mostly stiff crystals without moments, the gap's dE/d ln V was on average 1.0 eV from the measured one and its dE/dP 7 meV per GPa, though a soft crystal's error per GPa can be many times that, and those tests say nothing of a magnet's slopes."}, "notes": ["The remaining notes are on the crystal's structure and ground state.", "r²SCAN can choose the wrong magnetic order, or give one to a crystal that really has none."], "caution": "Some of these results are doubtful; see the notes after them.", "structure": {"cell": {"a": 5.393, "b": 13.6, "c": 7.559, "beta": 131.73}, "sites": [["Cu", "2a", 0, 0, 0], ["Cu", "4e", 0.3392, 0.0702, 0.5388], ["Mo", "4e", 0.4766, 0.6535, 0.4266], ["O", "4e", 0.0961, 0.6141, 0.1485], ["O", "4e", 0.1831, 0.1229, 0.056], ["O", "4e", 0.2476, 0.5181, 0.8154], ["O", "4e", 0.4696, 0.0928, 0.8413], ["O", "4e", 0.4779, 0.7213, 0.9566]], "relaxed_in": "r²SCAN", "starting_structure": "a calculated one from the Alexandria database"}, "values": {"gap_slope_with_pressure_meV_per_GPa": 0.2, "gap_slope_with_log_volume_eV": -0.01, "least_direct_gap_slope_with_log_volume_eV": 1.18, "log_moment_slope_with_log_volume": -0.02, "hydrostatic_bulk_modulus_GPa": 31.7}, "ground_state": {"method": "r²SCAN", "program": "dft", "energy_above_hull_meV_per_atom": 65, "band_gap_eV": 0.33, "magnetic_order": "ferromagnetic", "kind_of_order_is_decided_in_this_method": false}, "notes_on_the_results": {"notes": ["With 1% less and more volume (steps of 0.01 in ln V), and the shape and atoms relaxed, in the same magnetic order, the pressure changes by +0.33 and −0.30 GPa, which is a bulk modulus of 31.7 GPa. Each 1% of volume changes a by 0.63%, b by 0.26% and c by 0.41%, and the angles too.", "The r²SCAN gap changes by 0 meV when squeezed and by 0 meV when stretched, so dE/d ln V is −0.01 eV and dE/dP is 0.2 meV per GPa.", "The least direct gap changes by −11 meV when squeezed and by +12 meV when stretched, so its dE/d ln V is 1.18 eV and its dE/dP is −37.2 meV per GPa.", "The integral of the spin density's size, which is 0.08 μB per atom, changes by +0.01% when squeezed and by −0.03% when stretched, so d ln m/d ln V is −0.02. The net moment doesn't change.", "A slope of under 1 eV in the volume is within the method's error, so even its sign is unsure.", "The remaining notes are on the crystal's structure and ground state.", "The magnetic order is undecided, since the lowest states are too close to rank with confidence.", "The gap depends on the order: in r²SCAN and on the same k-points, another state, with opposed spins and no net moment, has a gap that is 0.15 eV wider.", "In r²SCAN, a gap as narrow as this crystal's is often half the real one, or less."]}, "run_times": {"this_property": ["r²SCAN relaxation in a fixed cell, 7 runs (30 atoms, 100 k-points, spin-polarised): from 40 s (1 step) to 3.2 min (6 steps) on 16 vCPUs, summing to 12 min.", "r²SCAN single point with band energies, 3 runs (30 atoms, 100 k-points, spin-polarised): from 25 s (bands at 35 k-points) to 99 s (bands at 37 k-points) on 16 vCPUs, summing to 3.0 min.", "Together these used 4.1 vCPU-hours."]}}